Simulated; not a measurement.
{"step": "Ru(dmpd)* + O* → Ru* + CH3C(CH2)CHC(CH2)(CH3)O*", "abbreviations": {"dmpd": "2,4-dimethylpentadienyl, C7H11"}, "face": "Ru(10-15)", "about": "Part of a network of reactions for the thermal atomic layer deposition of Ru on itself. The slab was cut from the crystal at rev-vdW-DF2's lattice (a = 2.711, c = 4.276 Å), and is 7.2 Å thick, with its lowest 50% of atoms held. It has narrow (0001) terraces, between steps of both close-packed sorts. In rev-vdW-DF2's tests of this slab with Cl, CO and an adatom, a finer k-mesh than the energies' moved an energy of adsorption by up to 0.01 eV (0.6%), a wider cell (where the site was the same) by 0.01 eV (0.6%), and more held layers by 0.13 eV (7.0%), where the percentages are of those energies' mean size.", "method": "Plane-wave PAW DFT in our DFT code. rev-vdW-DF2 made the structures and vibrations, from starts that learned potentials proposed, and r²SCAN+rVV10, optB88-vdW and RPBE are single points on those structures. optB88-vdW is close kin to rev-vdW-DF2, so their agreement shows little, and RPBE has no dispersion, so it binds large fragments too weakly. A star marks what is adsorbed. Each fragment is alone in its cell on a clean face, where a film that grows is crowded and rough. Energies are electronic, with no zero-point energy unless they say so. The slab is Ru80, with its lowest 40 atoms held, in a cell of 1.35 nm² by 25 Å, with a dipole correction. Its k-mesh is 2×2 shifted for structures and 3×3 for energies, which are extrapolated from a Gaussian smearing of 0.2 eV. Each energy had a search for lower electronic states. rev-vdW-DF2's also tested for a magnet, and the other methods have spin only where it found one. Wavenumbers are with the slab held still, so by the reduced mass the stretch of a bond to one of its atoms is too low, by up to about half where that atom is much the lighter. Reactants and products are each at their lowest found, and apart, from runs that aren't among those timed here. Atoms count as bonded within 1.22 times the sum of their covalent radii plus 0.1 Å, and hollows of different stacking aren't told apart.", "search": "The learned potential PET-MAD began 64 scans, and refined the lowest, which it also tried at 24 other places. Another learned potential climbed from 32 copies of the lowest tops. DFT tried 3 of the lowest paths, and a lower one may exist. Moves between sites and conformers are taken to be faster than the step. One calculator jumped between all these structures, which is the likely cause of any warning on its trajectory's energy.", "known_errors": ["Against 15 barriers of small molecules on Ru, Rh, Ir and NiAl, derived from measurements (three are those of functionals that match molecular beams, one of them RPBE), the mean absolute error was 0.41 eV (46% of the mean size) in rev-vdW-DF2, 0.50 (55%) in r²SCAN+rVV10, 0.35 (39%) in optB88-vdW and 0.16 (18%) in RPBE. On average rev-vdW-DF2 put the 7 from the gas 0.56 eV (77%) too low, the 5 splittings on the surface 0.29 eV (31%) too low and the 3 recombinations 0.28 eV (22%) too high. In rev-vdW-DF2, 29 differences between them of over 0.2 eV (0.87 on average) were 58% off, and 86% had the right sign. So rev-vdW-DF2 missed our pass mark (0.2 eV and 25%, with differences under 50% off and 85% right in sign). RPBE met it. Trends between faces are barely tested. No measured case had a halogen, a precursor or a large ligand, or was on Mo or a silicide.", "In all 26 whole reactions that were checked against tabulated enthalpies (of metal halides, carbonyls and RuO₄), all four methods put the way from the gaseous precursor to the film too far uphill, by a mean 1.6 to 1.9 eV a molecule (47% to 57% of the mean size). Their spread doesn't show this error, and how it's shared among the steps is unknown.", "A random 162 steps were searched again on PET-MAD alone, about three times as hard and from another seed. In rev-vdW-DF2 its top was over 0.1 eV lower (about 14% of a typical barrier) in 24, and that much higher in 11. Only 10 of the lower ones were converged saddles that lead to the products, and those were at most 0.5 eV lower.", "As a test of the program alone, VASP made r²SCAN+rVV10 single points on the same structures for 1099 steps of smaller fragments without spin. Its barriers differed from our DFT code's by a mean 0.004 eV (0.6% of their mean size), and by at most 0.03."], "top_above_the_reactants_eV": {"rev-vdW-DF2": 2.24, "r²SCAN+rVV10": 2.38, "optB88-vdW": 2.22, "RPBE": 2.43, "range": "0.21 eV, 9% of their mean size (0.16 eV without RPBE)"}, "reaction_energy_eV": {"rev-vdW-DF2": 1.58, "r²SCAN+rVV10": 1.68, "optB88-vdW": 1.6, "RPBE": 1.67, "range": "0.10 eV, 6% of their mean size (0.10 eV without RPBE)", "signs": "agree"}, "rates": {"about": "By transition-state theory, at kT/h over the highest in free energy of the top and the two sides, with no tunnelling, diffusion or count of equivalent paths. Where two fragments meet, a constant is per site, and is to be multiplied by both coverages. The adsorbate's atoms vibrate harmonically on a rigid slab, with imaginary modes and those under 50 cm⁻¹ raised to that, which understates the entropy of what is loosely bound.", "°C": [200, 300, 400], "forward": {"rev-vdW-DF2_zero_point_change_to_the_top_eV": -0.03, "rev-vdW-DF2_prefactor_over_the_top_at_300_°C_per_s": "4.2e+12", "log10_rate_constant_per_s": {"rev-vdW-DF2": [-11.0, -6.8, -3.9], "r²SCAN+rVV10": [-12.5, -8.1, -5.0], "optB88-vdW": [-10.7, -6.6, -3.8], "RPBE": [-13.0, -8.5, -5.4], "range": [2.3, 1.9, 1.6], "range_without_RPBE": [1.8, 1.5, 1.2]}}, "backward": {"rev-vdW-DF2_zero_point_change_to_the_top_eV": -0.03, "rev-vdW-DF2_prefactor_over_the_top_at_300_°C_per_s": "8.7e+12", "log10_rate_constant_per_s": {"rev-vdW-DF2": [6.2, 7.4, 8.3], "r²SCAN+rVV10": [5.7, 7.0, 7.9], "optB88-vdW": [6.6, 7.8, 8.6], "RPBE": [5.1, 6.5, 7.5], "range": [1.5, 1.3, 1.1], "range_without_RPBE": [0.9, 0.8, 0.7]}}}, "in_rev-vdW-DF2": {"apart": {"Ru(dmpd)*": "Ru to 5 Ru; C to 1 Ru (×3); C to 2 Ru", "O*": "O to 2 Ru", "Ru*": "Ru to 5 Ru", "CH3C(CH2)CHC(CH2)(CH3)O*": "C to 2 Ru; C to 1 Ru (×3); O to 1 Ru"}, "along_the_path": {"before": {"eV_against_the_top_on_the_structures_mesh": -1.09, "parting_Ru1–C16_Å": 2.66, "forming_C5–O20_Å": 2.94, "bonded": "Ru to 5 Ru; C to 1 Ru (×5); O to 3 Ru"}, "top": {"eV_against_the_top_on_the_structures_mesh": 0.0, "parting_Ru1–C16_Å": 2.8, "forming_C5–O20_Å": 1.86, "bonded": "Ru to 5 Ru; C to 1 Ru (×4); O to 3 Ru"}, "after": {"eV_against_the_top_on_the_structures_mesh": -0.22, "parting_Ru1–C16_Å": 3.03, "forming_C5–O20_Å": 1.5, "bonded": "Ru to 5 Ru; C to 1 Ru (×3); O to 2 Ru"}}, "at_the_top": {"bonds_to_the_slab_Å": {"Ru1–Ru(s)": [2.47, 2.49, 2.58, 2.6, 2.65], "C2–Ru(s)": [2.16], "C10–Ru(s)": [2.15], "C12–Ru(s)": [2.4], "C13–Ru(s)": [2.22], "O20–Ru(s)": [2.08, 2.09, 2.29]}, "own_bonds_Å": {"C2–C5": 1.49, "C5–C6": 1.5, "C5–C10": 1.49, "C10–C12": 1.46, "C12–C13": 1.42, "C12–C16": 1.51}, "bader_charge_e": -0.99, "bader_charges_e": {"Ru1": -0.01, "C2": -0.2, "C5": 0.15, "C6": 0.05, "C10": -0.14, "C12": -0.07, "C13": -0.15, "C16": 0.0, "O20": -0.85}, "work_function_eV": {"clean": 4.87, "with_it": 4.13}, "d_band_centre_of_the_bonded_atoms_when_clean_eV": -1.44, "largest_move_of_a_slab_atom_Å": 0.11, "wavenumbers_cm-1": "383i 64 88 105 118 135 168 175 186 211 249 269 289 305 319 348 367 414 428 476 511 531 579 595 730 754 815 850 877 915 937 955 968 987 1003 1037 1143 1213 1245 1322 1331 1344 1367 1384 1396 1422 1427 1435 1456 2716 2895 2909 2929 2962 2996 3004 3006 3026 3055 3110", "structure_Å": "Ru1 0.00 0.00 0.52; C2 1.94 6.43 1.97; H3 0.90 6.54 2.33; H4 2.58 7.19 2.43; C5 2.42 5.05 2.22; C6 3.40 4.87 3.35; H7 3.79 3.85 3.42; H8 4.24 5.57 3.22; H9 2.89 5.12 4.29; C10 1.40 4.01 1.92; H11 0.37 4.36 2.04; C12 1.55 2.56 2.09; C13 2.77 1.84 2.02; H14 2.82 0.86 2.51; H15 3.73 2.36 1.97; C16 0.32 1.85 2.60; H17 0.43 0.73 2.54; H18 -0.60 2.18 2.09; H19 0.18 2.04 3.68; O20 3.60 4.67 0.83; Ru(s) 0.13 -1.41 -1.49; Ru(s) -0.18 1.44 -1.50; Ru(s) -2.27 -0.22 -0.68; Ru(s) 2.27 -1.08 -0.12; Ru(s) 2.04 1.60 -0.05; Ru(s) 1.51 7.01 -0.06; Ru(s) 1.81 4.28 -0.18; Ru(s) 3.73 5.85 -0.88; Ru(s) 4.06 3.24 -0.89"}}, "run_times": ["a search for a fragment's poses with the learned potential PET-MAD (99 atoms): 1,167 s on 16 vCPUs (Intel Xeon).", "a search for a step's saddles with the learned potential PET-MAD (100 atoms): 4,538 s on 16 vCPUs (AMD EPYC).", "rev-vdW-DF2 search for a saddle and its ends in our DFT code, with the learned potential PET-MAD choosing the steps, 4 runs (100 atoms): 305 to 1,654 s each on 16 vCPUs (AMD EPYC).", "rev-vdW-DF2 relaxation of a slab in our DFT code (80 atoms): 45 s on 16 vCPUs (AMD EPYC).", "rev-vdW-DF2 single point on a slab in our DFT code, with a search for lower electronic states, 3 runs (80 to 100 atoms): 31 to 504 s each on 16 vCPUs (AMD EPYC).", "r²SCAN+rVV10 single point on a slab in our DFT code, with a search for lower electronic states, 2 runs (80 to 100 atoms): 170 to 208 s each on 16 vCPUs (AMD EPYC).", "optB88-vdW single point on a slab in our DFT code, with a search for lower electronic states, 2 runs (80 to 100 atoms): 45 to 91 s each on 16 vCPUs (AMD EPYC).", "RPBE single point on a slab in our DFT code, with a search for lower electronic states, 2 runs (80 to 100 atoms): 39 to 62 s each on 16 vCPUs (AMD EPYC).", "searches for saddles and their ends with a learned potential, and not DFT (100 atoms): 32 s on one shared H100.", "rev-vdW-DF2 force constants of an adsorbate by finite differences in our DFT code, 4 runs (100 atoms): 752 to 1,022 s each on 16 vCPUs (AMD EPYC, Intel Xeon)."]}